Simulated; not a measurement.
{"formula": "Zr4Ru5Sn", "space_group": "P4/mmm", "property": "orbital make-up of the electronic states", "method": {"name": "r²SCAN, with Löwdin's projections of the states", "program": "our DFT code", "known_error": "In our tests on 61 crystals, our DFT code and VASP agreed within 0.05 eV on a centre and 1 point on a share nine times in ten, but another choice of orbitals often changes a share by 10 to 60% of itself, and typically moves a centre by 0.1 eV, or by 0.3 for an early metal's d and 0.7 for a metal's p."}, "notes": ["Our DFT code projects the states on free atoms' orbitals, made orthogonal by Löwdin's method, and our own script averages over energy, so counts and shares are approximate.", "A shell's centre is the mean energy of the middle 80% of its filled states, over all its element's atoms, and its marks are the means around their 10% and 90% points. Its count includes its share of the bonds, so a formally empty shell has one too.", "Energies are from the Fermi level, and states are counted down to −12 eV, or −17 for Zr 4d, Sn 5s and Sn 5p. A shell may have gaps between its marks, so its centre is a mean and needn't be a level. Weight in a distant band can pull a mark far out, and the centre too.", "Densities of states are of both spins, and are converged to about 5%, except beside narrow peaks and in dips. Those at the Fermi level are averaged over about 0.1 eV, so beside a steep edge they take in its tail.", "The rest of the states lies in shells that aren't named, such as most elements' outer s, or in no orbital, as between the atoms. Most metals' empty p shells aren't projected on, so their neighbours' counts and shares take in part of that weight.", "These states are calculated without spin–orbit coupling, which would split Sn 5p."], "values": {"filled_shells": {"Zr 4d": {"electrons_per_atom": 2.9, "centre_eV": -3.0, "lower_mark_eV": -4.5, "upper_mark_eV": -1.2}, "Ru 4d": {"electrons_per_atom": 7.4, "centre_eV": -2.77, "lower_mark_eV": -4.4, "upper_mark_eV": -1.4}, "Sn 5s": {"electrons_per_atom": 1.2, "centre_eV": -9.01, "lower_mark_eV": -10.8, "upper_mark_eV": -4.9}, "Sn 5p": {"electrons_per_atom": 2.6, "centre_eV": -4.49, "lower_mark_eV": -7.5, "upper_mark_eV": -1.7}}, "states_at_the_fermi_level_per_eV_per_atom": 0.19, "mean_states_per_eV_per_atom_in_ranges_from_the_fermi_level": {"−1.5 to 0 eV": 0.48, "−0.3 to 0 eV": 0.21, "0 to 0.3 eV": 0.23, "0 to 1.5 eV": 0.91}, "shares_at_the_fermi_level_percent": {"Ru 4d": 47, "Zr 4d": 35, "Sn 5p": 4, "the rest": 14}, "states_at_the_fermi_level_per_eV_per_atom_of_its_element": {"Zr 4d": 0.16, "Ru 4d": 0.18, "Sn 5s": 0.005, "Sn 5p": 0.075}}, "structure": {"cell": {"a": 3.26, "c": 16.122}, "sites": [["Zr", "2g", 0, 0, 0.1007], ["Zr", "2g", 0, 0, 0.3034], ["Ru", "1c", 0.5, 0.5, 0], ["Ru", "2h", 0.5, 0.5, 0.2019], ["Ru", "2h", 0.5, 0.5, 0.4022], ["Sn", "1b", 0, 0, 0.5]], "relaxed_in": "r²SCAN", "starting_structure": "a calculated one from the Alexandria database"}, "ground_state": {"method": "r²SCAN", "program": "our DFT code", "energy_above_hull_meV_per_atom": 71, "magnetic_order": "none"}, "notes_on_the_results": {"notes": ["Within 1.5 eV of the Fermi level the density of states, per eV and atom and averaged over about 0.1 eV, is highest (1.37) at the lower end of that range. Within 1.5 eV of the Fermi level it is lowest (0.18) at +0.05 eV."]}, "run_times": {"this_property": ["Our DFT code, r²SCAN single point with density of states (10 atoms, 363 k-points, 1,600-point k-mesh for the density of states): 11 s on 16 vCPUs (AMD EPYC)."]}}